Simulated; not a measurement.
{"formula": "LaYRu2Sn2", "space_group": "Cm", "property": "electric field gradients and quadrupole couplings", "method": {"name": "r²SCAN", "program": "dft", "known_error": "In our tests on 74 crystals, 83 quadrupole couplings of various elements lay typically 10% from the measured ones, and within 25% four times in five, though small ones can be far off."}, "notes": ["The gradients are for atoms at rest. Vzz is the tensor's principal value of largest size. A coupling is the size of eQVzz/h, for the isotope's tabulated quadrupole moment Q (Stone, IAEA, INDC(NDS)-0833, 2021). A site's number counts its element's sites in the structure's order.", "Spin–orbit coupling is left out, which can move the gradients at and beside Sn. In our tests it moved some heavy elements' by next to nothing, and Bi's in Bi₂Se₃ by over half."], "caution": "Some of these results are doubtful; see the notes after them.", "structure": {"cell": {"a": 11.611, "b": 4.767, "c": 5.19, "beta": 102.99}, "sites": [["La", "2a", 0, 0, 0], ["Y", "2a", 0.258, 0, 0.6468], ["Ru", "2a", 0.3271, 0, 0.1918], ["Ru", "2a", 0.9429, 0, 0.4933], ["Sn", "2a", 0.5453, 0, 0.5083], ["Sn", "2a", 0.7262, 0, 0.1433]], "relaxed_in": "r²SCAN", "starting_structure": "a guess, made by putting other elements into another crystal's structure, and relaxing or resizing it with learned potentials"}, "values": {"sites": {"La": {"Vzz_1e21_V_per_m2": 16.9, "asymmetry": 0.49, "Vzz_axis": "towards a neighbouring Ru", "isotope": "139La", "quadrupole_coupling_size_MHz": 84.2, "highest_NQR_line_MHz": 17.6}, "Y": {"Vzz_1e21_V_per_m2": -4.98, "asymmetry": 0.59}, "Ru1": {"Vzz_1e21_V_per_m2": 14.2, "asymmetry": 0.59, "isotope": "101Ru", "quadrupole_coupling_size_MHz": 158, "highest_NQR_line_MHz": 44.8}, "Ru2": {"Vzz_1e21_V_per_m2": 16.3, "asymmetry": 0.7, "isotope": "101Ru", "quadrupole_coupling_size_MHz": 181, "highest_NQR_line_MHz": 50.2}, "Sn1": {"Vzz_1e21_V_per_m2": 19.1, "asymmetry": 0.88}, "Sn2": {"Vzz_1e21_V_per_m2": -20.4, "asymmetry": 0.83}}}, "ground_state": {"method": "r²SCAN", "program": "dft", "energy_above_hull_meV_per_atom": 72, "magnetic_order": "none"}, "notes_on_the_results": {"notes": ["At Y, Ru1, Ru2, Sn1 and Sn2, a coarser mesh of k-points may change the gradient by up to a quarter, or by 0.04 × 10²¹ V/m² where it is small.", "Where the asymmetry is near 1, Vzz's sign and axis say little."]}, "run_times": {"this_property": ["r²SCAN single point with electric field gradients, 2 runs (6 atoms): 18 s (1,350 k-points) and 55 s (3,120 k-points) on 16 vCPUs (AMD EPYC)."]}}